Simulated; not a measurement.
{"series": "on hydroxylated α-Al₂O₃(0001), with 15.3 bridging OH per nm²: M(EtCp)₂ binds at O–H and loses EtCp as EtCpH", "what_changes": "the central atom M", "about": "These values are gathered from the members' own records, and the series may have further members that aren't given here. A pair of members is compared in the methods that have both. The methods disagree on it if two put it in opposite orders, each by more than any stated margin, and it's otherwise too close to tell if one is within that margin. Signs are counted likewise. A percentage is null where the mean size is within the margin. Agreement between methods doesn't show that they're right.", "quantities": [{"quantity": "the barrier from the lowest earlier minimum on the surface to the saddle, in eV", "methods_and_checks": ["Plane-wave PAW DFT on slabs in the DFT code, with no zero-point terms. A learned potential proposed the structures, r²SCAN+rVV10 converged them, and any other method is a single point on those. This sort of step missed our check against measurements. Against 4 measured apparent activation energies, of silanes with silica's OH and of water with Al–CH₃, with zero-point terms added, r²SCAN+rVV10 was off by 0.27 eV on average (31% of their mean size), and too low in 2. On the same structures the error was 0.26 eV (30%) in HSE06-D3(BJ), 0.28 eV (33%) in rev-vdW-DF2, 0.48 eV (56%) in RPBE. Of 5 differences over 0.3 eV between those cases, r²SCAN+rVV10 had the right sign in 3, and was off by 0.45 eV (55%) on average. One reference was measured in supercritical CO₂, and one is our slope through two measured rates. No barrier of a metal precursor, or on a nitride, was checked. As a rough test of energies, one molecule's ligand exchanges in r²SCAN+rVV10 released this share of a whole cycle's measured heat, which includes the film's condensation: 72% for Al₂O₃. RPBE has no dispersion term, so can put a state that dispersion binds, as it does a large adsorbed molecule, far too high. The methods' agreement is therefore also counted without it."], "members": [{"member": "Mn", "note": "Its own record lists a doubt.", "r²SCAN+rVV10": 1.0, "HSE06-D3(BJ)": 1.08, "rev-vdW-DF2": 0.91, "RPBE": 0.92, "ωB97M-V": 1.18}, {"member": "Ru", "note": "Its own record lists a doubt.", "r²SCAN+rVV10": 3.65, "HSE06-D3(BJ)": 3.91, "rev-vdW-DF2": 3.5, "RPBE": 3.89}], "agreement": {"margin": 0.03, "all methods but RPBE": {"on_each_member's_sign": {"agree": 2, "disagree": 0}, "on_each_pair's_order": {"agree": 1, "disagree": 0}}, "all methods": {"on_each_member's_sign": {"agree": 2, "disagree": 0}, "on_each_pair's_order": {"agree": 1, "disagree": 0}}, "HSE06-D3(BJ) against r²SCAN+rVV10": {"on_each_member's_sign": {"agree": 2, "disagree": 0}, "on_each_pair's_order": {"agree": 1, "disagree": 0}, "mean_difference": 0.17, "mean_absolute_difference_as_percent_of_the_mean_size": 7.3, "mean_absolute_difference_in_changes_between_members_as_percent_of_their_mean_size": 6.8}, "rev-vdW-DF2 against r²SCAN+rVV10": {"on_each_member's_sign": {"agree": 2, "disagree": 0}, "on_each_pair's_order": {"agree": 1, "disagree": 0}, "mean_difference": -0.12, "mean_absolute_difference_as_percent_of_the_mean_size": 5.2, "mean_absolute_difference_in_changes_between_members_as_percent_of_their_mean_size": 2.3}, "RPBE against r²SCAN+rVV10": {"on_each_member's_sign": {"agree": 2, "disagree": 0}, "on_each_pair's_order": {"agree": 1, "disagree": 0}, "mean_difference": 0.08, "mean_absolute_difference_as_percent_of_the_mean_size": 6.9, "mean_absolute_difference_in_changes_between_members_as_percent_of_their_mean_size": 12.1}}}, {"quantity": "the largest rise on the whole way from the reactants to the products, any desorption included, in eV", "methods_and_checks": ["Plane-wave PAW DFT on slabs in the DFT code, with no zero-point terms. A learned potential proposed the structures, r²SCAN+rVV10 converged them, and any other method is a single point on those. This sort of step missed our check against measurements. Against 4 measured apparent activation energies, of silanes with silica's OH and of water with Al–CH₃, with zero-point terms added, r²SCAN+rVV10 was off by 0.27 eV on average (31% of their mean size), and too low in 2. On the same structures the error was 0.26 eV (30%) in HSE06-D3(BJ), 0.28 eV (33%) in rev-vdW-DF2, 0.48 eV (56%) in RPBE. Of 5 differences over 0.3 eV between those cases, r²SCAN+rVV10 had the right sign in 3, and was off by 0.45 eV (55%) on average. One reference was measured in supercritical CO₂, and one is our slope through two measured rates. No barrier of a metal precursor, or on a nitride, was checked. As a rough test of energies, one molecule's ligand exchanges in r²SCAN+rVV10 released this share of a whole cycle's measured heat, which includes the film's condensation: 72% for Al₂O₃. RPBE has no dispersion term, so can put a state that dispersion binds, as it does a large adsorbed molecule, far too high. The methods' agreement is therefore also counted without it."], "members": [{"member": "Mn", "note": "Its own record lists a doubt.", "r²SCAN+rVV10": 1.0, "HSE06-D3(BJ)": 1.08, "rev-vdW-DF2": 0.91, "RPBE": 1.77, "ωB97M-V": 1.18}, {"member": "Ru", "note": "Its own record lists a doubt.", "r²SCAN+rVV10": 3.65, "HSE06-D3(BJ)": 3.91, "rev-vdW-DF2": 3.5, "RPBE": 4.35}], "agreement": {"margin": 0.03, "all methods but RPBE": {"on_each_member's_sign": {"agree": 2, "disagree": 0}, "on_each_pair's_order": {"agree": 1, "disagree": 0}}, "all methods": {"on_each_member's_sign": {"agree": 2, "disagree": 0}, "on_each_pair's_order": {"agree": 1, "disagree": 0}}, "HSE06-D3(BJ) against r²SCAN+rVV10": {"on_each_member's_sign": {"agree": 2, "disagree": 0}, "on_each_pair's_order": {"agree": 1, "disagree": 0}, "mean_difference": 0.17, "mean_absolute_difference_as_percent_of_the_mean_size": 7.3, "mean_absolute_difference_in_changes_between_members_as_percent_of_their_mean_size": 6.8}, "rev-vdW-DF2 against r²SCAN+rVV10": {"on_each_member's_sign": {"agree": 2, "disagree": 0}, "on_each_pair's_order": {"agree": 1, "disagree": 0}, "mean_difference": -0.12, "mean_absolute_difference_as_percent_of_the_mean_size": 5.2, "mean_absolute_difference_in_changes_between_members_as_percent_of_their_mean_size": 2.3}, "RPBE against r²SCAN+rVV10": {"on_each_member's_sign": {"agree": 2, "disagree": 0}, "on_each_pair's_order": {"agree": 1, "disagree": 0}, "mean_difference": 0.735, "mean_absolute_difference_as_percent_of_the_mean_size": 31.6, "mean_absolute_difference_in_changes_between_members_as_percent_of_their_mean_size": 2.6}}}, {"quantity": "the saddle's energy from the gas, in eV", "methods_and_checks": ["Plane-wave PAW DFT on slabs in the DFT code, with no zero-point terms. A learned potential proposed the structures, r²SCAN+rVV10 converged them, and any other method is a single point on those. This sort of step missed our check against measurements. Against 4 measured apparent activation energies, of silanes with silica's OH and of water with Al–CH₃, with zero-point terms added, r²SCAN+rVV10 was off by 0.27 eV on average (31% of their mean size), and too low in 2. On the same structures the error was 0.26 eV (30%) in HSE06-D3(BJ), 0.28 eV (33%) in rev-vdW-DF2, 0.48 eV (56%) in RPBE. Of 5 differences over 0.3 eV between those cases, r²SCAN+rVV10 had the right sign in 3, and was off by 0.45 eV (55%) on average. One reference was measured in supercritical CO₂, and one is our slope through two measured rates. No barrier of a metal precursor, or on a nitride, was checked. As a rough test of energies, one molecule's ligand exchanges in r²SCAN+rVV10 released this share of a whole cycle's measured heat, which includes the film's condensation: 72% for Al₂O₃. RPBE has no dispersion term, so can put a state that dispersion binds, as it does a large adsorbed molecule, far too high. The methods' agreement is therefore also counted without it."], "members": [{"member": "Mn", "note": "Its own record lists a doubt.", "r²SCAN+rVV10": -0.51, "HSE06-D3(BJ)": -0.83, "rev-vdW-DF2": -0.33, "RPBE": 1.77, "ωB97M-V": -0.32}, {"member": "Ru", "note": "Its own record lists a doubt.", "r²SCAN+rVV10": 2.59, "HSE06-D3(BJ)": 2.74, "rev-vdW-DF2": 2.61, "RPBE": 4.35}], "agreement": {"margin": 0.03, "all methods but RPBE": {"on_each_member's_sign": {"agree": 2, "disagree": 0}, "on_each_pair's_order": {"agree": 1, "disagree": 0}}, "all methods": {"on_each_member's_sign": {"agree": 1, "disagree": 1}, "on_each_pair's_order": {"agree": 1, "disagree": 0}}, "HSE06-D3(BJ) against r²SCAN+rVV10": {"on_each_member's_sign": {"agree": 2, "disagree": 0}, "on_each_pair's_order": {"agree": 1, "disagree": 0}, "mean_difference": -0.085, "mean_absolute_difference_as_percent_of_the_mean_size": 15.2, "mean_absolute_difference_in_changes_between_members_as_percent_of_their_mean_size": 15.2}, "rev-vdW-DF2 against r²SCAN+rVV10": {"on_each_member's_sign": {"agree": 2, "disagree": 0}, "on_each_pair's_order": {"agree": 1, "disagree": 0}, "mean_difference": 0.1, "mean_absolute_difference_as_percent_of_the_mean_size": 6.5, "mean_absolute_difference_in_changes_between_members_as_percent_of_their_mean_size": 5.2}, "RPBE against r²SCAN+rVV10": {"on_each_member's_sign": {"agree": 1, "disagree": 1}, "on_each_pair's_order": {"agree": 1, "disagree": 0}, "mean_difference": 2.02, "mean_absolute_difference_as_percent_of_the_mean_size": 130.3, "mean_absolute_difference_in_changes_between_members_as_percent_of_their_mean_size": 16.8}}}, {"quantity": "the adsorption energy, in eV", "methods_and_checks": ["Plane-wave PAW DFT on slabs in the DFT code, with no zero-point terms. A learned potential proposed the structures, r²SCAN+rVV10 converged them, and any other method is a single point on those. This sort of step missed our check against measurements. Against 4 measured apparent activation energies, of silanes with silica's OH and of water with Al–CH₃, with zero-point terms added, r²SCAN+rVV10 was off by 0.27 eV on average (31% of their mean size), and too low in 2. On the same structures the error was 0.26 eV (30%) in HSE06-D3(BJ), 0.28 eV (33%) in rev-vdW-DF2, 0.48 eV (56%) in RPBE. Of 5 differences over 0.3 eV between those cases, r²SCAN+rVV10 had the right sign in 3, and was off by 0.45 eV (55%) on average. One reference was measured in supercritical CO₂, and one is our slope through two measured rates. No barrier of a metal precursor, or on a nitride, was checked. As a rough test of energies, one molecule's ligand exchanges in r²SCAN+rVV10 released this share of a whole cycle's measured heat, which includes the film's condensation: 72% for Al₂O₃. RPBE has no dispersion term, so can put a state that dispersion binds, as it does a large adsorbed molecule, far too high. The methods' agreement is therefore also counted without it."], "members": [{"member": "Mn", "note": "Its own record lists a doubt.", "r²SCAN+rVV10": -1.52, "HSE06-D3(BJ)": -1.92, "rev-vdW-DF2": -1.24, "RPBE": 0.85, "ωB97M-V": -1.5}, {"member": "Ru", "note": "Its own record lists a doubt.", "r²SCAN+rVV10": -1.06, "HSE06-D3(BJ)": -1.17, "rev-vdW-DF2": -0.89, "RPBE": 0.46}], "agreement": {"margin": 0.03, "all methods but RPBE": {"on_each_member's_sign": {"agree": 2, "disagree": 0}, "on_each_pair's_order": {"agree": 1, "disagree": 0}}, "all methods": {"on_each_member's_sign": {"agree": 0, "disagree": 2}, "on_each_pair's_order": {"agree": 0, "disagree": 1}}, "HSE06-D3(BJ) against r²SCAN+rVV10": {"on_each_member's_sign": {"agree": 2, "disagree": 0}, "on_each_pair's_order": {"agree": 1, "disagree": 0}, "mean_difference": -0.255, "mean_absolute_difference_as_percent_of_the_mean_size": 19.8, "mean_absolute_difference_in_changes_between_members_as_percent_of_their_mean_size": 63.0}, "rev-vdW-DF2 against r²SCAN+rVV10": {"on_each_member's_sign": {"agree": 2, "disagree": 0}, "on_each_pair's_order": {"agree": 1, "disagree": 0}, "mean_difference": 0.225, "mean_absolute_difference_as_percent_of_the_mean_size": 17.4, "mean_absolute_difference_in_changes_between_members_as_percent_of_their_mean_size": 23.9}, "RPBE against r²SCAN+rVV10": {"on_each_member's_sign": {"agree": 0, "disagree": 2}, "on_each_pair's_order": {"agree": 0, "disagree": 1}, "mean_difference": 1.95, "mean_absolute_difference_as_percent_of_the_mean_size": 150.8, "mean_absolute_difference_in_changes_between_members_as_percent_of_their_mean_size": 184.8}}}, {"quantity": "the reaction energy, in eV", "methods_and_checks": ["Plane-wave PAW DFT on slabs in the DFT code, with no zero-point terms. A learned potential proposed the structures, r²SCAN+rVV10 converged them, and any other method is a single point on those. This sort of step missed our check against measurements. Against 4 measured apparent activation energies, of silanes with silica's OH and of water with Al–CH₃, with zero-point terms added, r²SCAN+rVV10 was off by 0.27 eV on average (31% of their mean size), and too low in 2. On the same structures the error was 0.26 eV (30%) in HSE06-D3(BJ), 0.28 eV (33%) in rev-vdW-DF2, 0.48 eV (56%) in RPBE. Of 5 differences over 0.3 eV between those cases, r²SCAN+rVV10 had the right sign in 3, and was off by 0.45 eV (55%) on average. One reference was measured in supercritical CO₂, and one is our slope through two measured rates. No barrier of a metal precursor, or on a nitride, was checked. As a rough test of energies, one molecule's ligand exchanges in r²SCAN+rVV10 released this share of a whole cycle's measured heat, which includes the film's condensation: 72% for Al₂O₃. RPBE has no dispersion term, so can put a state that dispersion binds, as it does a large adsorbed molecule, far too high. The methods' agreement is therefore also counted without it."], "members": [{"member": "Mn", "note": "Its own record lists a doubt. In RPBE another of its products lies lower.", "r²SCAN+rVV10": -0.87, "HSE06-D3(BJ)": -1.18, "rev-vdW-DF2": -0.68, "RPBE": 0.04, "ωB97M-V": -0.97}, {"member": "Ru", "note": "Its own record lists a doubt. In RPBE another of its products lies lower.", "r²SCAN+rVV10": 1.32, "HSE06-D3(BJ)": 1.27, "rev-vdW-DF2": 1.36, "RPBE": 1.92}], "agreement": {"margin": 0.03, "all methods but RPBE": {"on_each_member's_sign": {"agree": 2, "disagree": 0}, "on_each_pair's_order": {"agree": 1, "disagree": 0}}, "all methods": {"on_each_member's_sign": {"agree": 1, "disagree": 1}, "on_each_pair's_order": {"agree": 1, "disagree": 0}}, "HSE06-D3(BJ) against r²SCAN+rVV10": {"on_each_member's_sign": {"agree": 2, "disagree": 0}, "on_each_pair's_order": {"agree": 1, "disagree": 0}, "mean_difference": -0.18, "mean_absolute_difference_as_percent_of_the_mean_size": 16.4, "mean_absolute_difference_in_changes_between_members_as_percent_of_their_mean_size": 11.9}, "rev-vdW-DF2 against r²SCAN+rVV10": {"on_each_member's_sign": {"agree": 2, "disagree": 0}, "on_each_pair's_order": {"agree": 1, "disagree": 0}, "mean_difference": 0.115, "mean_absolute_difference_as_percent_of_the_mean_size": 10.5, "mean_absolute_difference_in_changes_between_members_as_percent_of_their_mean_size": 6.8}, "RPBE against r²SCAN+rVV10": {"on_each_member's_sign": {"agree": 1, "disagree": 1}, "on_each_pair's_order": {"agree": 1, "disagree": 0}, "mean_difference": 0.755, "mean_absolute_difference_as_percent_of_the_mean_size": 68.9, "mean_absolute_difference_in_changes_between_members_as_percent_of_their_mean_size": 14.2}}}]}